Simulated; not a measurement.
{"formula": "Fe2Zn", "space_group": "P-3m1", "property": "electric field gradients and quadrupole couplings", "method": {"name": "r²SCAN", "program": "dft", "known_error": "In our tests on 74 crystals, none a known magnet or with a U, 83 quadrupole couplings lay typically 10% from the measured ones, but small ones can be far off, and in four salts with nearly degenerate d orbitals Fe's Mössbauer splittings were mostly 1.6 to 3 times too large."}, "notes": ["The gradients are for atoms at rest. Vzz is the tensor's principal value of largest size. A coupling is the size of eQVzz/h, for the isotope's tabulated quadrupole moment Q (Stone, IAEA, INDC(NDS)-0833, 2021).", "The gradients are those of the magnetic state, whose order, uneven filling of the orbitals or slight distortion can give a site a gradient or an asymmetry that the structure's symmetry forbids. Where it makes a site's atoms differ, the largest is given. An NQR line leaves out the hyperfine field of that order, which would split it.", "The remaining notes are on the crystal's structure and ground state.", "r²SCAN puts the magnetic metals Cr, Fe and Co too low in energy beside many of their compounds, so one that has been made can seem unstable, most of all where that element is among its competing phases.", "r²SCAN can give a metal moments that are too large, or that the real one lacks, and can choose the wrong order."], "caution": "Some of these results are doubtful; see the notes after them.", "values": {"sites": {"Fe": {"Vzz_1e21_V_per_m2": -1.42, "asymmetry": 0.0}, "Zn": {"Vzz_1e21_V_per_m2": 2.98, "asymmetry": 0.0, "Vzz_axis": "along c (towards a neighbouring Zn)", "isotope": "67Zn", "quadrupole_coupling_size_MHz": 8.78, "highest_NQR_line_MHz": 2.63}}}, "structure": {"cell": {"a": 4.097, "c": 2.491}, "sites": [["Fe", "2d", "1/3", "2/3", 0.3612], ["Zn", "1a", 0, 0, 0]], "relaxed_in": "r²SCAN", "starting_structure": "a calculated one from the Alexandria database"}, "ground_state": {"method": "r²SCAN", "program": "dft", "energy_above_hull_meV_per_atom": 46, "magnetic_order": "ferromagnetic"}, "notes_on_the_results": {"notes": ["At Fe, a coarser mesh of k-points may change the gradient by up to a quarter, or by 0.04 × 10²¹ V/m² where it is small."]}, "run_times": {"this_property": ["r²SCAN single point with electric field gradients, 2 runs (3 atoms, spin-polarised): 23 s (11,979 k-points) and 58 s (26,244 k-points) on 16 vCPUs (AMD EPYC)."]}}